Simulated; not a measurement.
{"formula": "YPdGa2Al4", "space_group": "P4/mmm", "property": "relaxed structure and formation energy", "method": {"name": "r²SCAN", "program": "dft", "known_error": "On alloys and other crystals with few anions or none in our tests, it missed measured formation enthalpies by 0.05 eV per atom and volumes by 1.5% on average. Its competing phases and elements may have used any of our builds. Put on one zero, their energies agreed within 0.13 meV per atom in nine of ten, but about one magnetic run in fifty ended in another state."}, "notes": ["A learned potential took the relaxation's first steps, and DFT finished it. No distortion of lower symmetry was looked for, except any that an order of spins or orbitals brings, so the crystal may be unstable against one.", "The hull is built from a list of measured and predicted phases of these elements, in the same method. Most of those were relaxed by a learned potential and then loosely by DFT, which in a few left the potential's cell as it was.", "In our tests the cohesive energies of 22 transition metals missed by 0.4 eV per atom on average, and a compound carries its elements' errors in proportion.", "The states at the Fermi level are averaged over about 0.1 eV.", "Our list of phases has no other structure of this formula, so none was compared."], "values": {"formation_energy_eV_per_atom": -0.589, "energy_above_hull_meV_per_atom": 0, "cohesive_energy_eV_per_atom": 4.12, "band_gap_eV": 0.0, "states_at_fermi_level_per_eV_per_atom": 0.18, "unenhanced_sommerfeld_coefficient_mJ_per_K2_per_mol_of_atoms": 0.42, "density_g_per_cm3": 5.08, "volume_Å3_per_atom": 18.09, "magnetic_order": "none", "dimensions_of_bonding": 3, "is_polar": false, "nearest_neighbours_Å": {"Ga–Ga": 2.39, "Pd–Al": 2.53, "Y–Ga": 3.18}, "neighbours": {"Y": "8 Ga at 3.18 Å and 8 Al at 3.43 Å", "Pd": "8 Al at 2.53 Å [cube]", "Ga": "1 Ga at 2.39 Å, 4 Al at 2.59 Å and 4 Y at 3.18 Å", "Al": "2 Pd at 2.53 Å, 2 Ga at 2.59 Å, 5 Al (1 at 2.87 and 4 at 2.95 Å) and 2 Y at 3.43 Å"}, "lowest_mixture_of_other_formulas": [{"formula": "PdGaAl4", "space_group": "I4_1/amd", "share_of_atoms": 0.353, "formation_energy_eV_per_atom": -0.366, "structure_is_from": "Alexandria"}, {"formula": "YGa2", "space_group": "P6/mmm", "share_of_atoms": 0.287, "formation_energy_eV_per_atom": -0.773, "structure_is_from": "the Materials Project"}, {"formula": "Y4Pd9Al24", "space_group": "P-1", "share_of_atoms": 0.272, "formation_energy_eV_per_atom": -0.752, "structure_is_by_analogy": true}, {"formula": "Al", "share_of_atoms": 0.088}], "energy_above_that_mixture_meV_per_atom": -34}, "structure": {"cell": {"a": 4.168, "c": 8.329}, "sites": [["Y", "1a", 0, 0, 0], ["Pd", "1b", 0, 0, 0.5], ["Ga", "2h", 0.5, 0.5, 0.1437], ["Al", "4i", 0, 0.5, 0.3278]], "relaxed_in": "r²SCAN", "before_relaxation": {"source": "a guess, made by putting other elements into another crystal's structure, and relaxing or resizing it with learned potentials", "space_group": "P4/mmm", "cell": {"a": 4.203, "c": 8.217}, "sites": [["Y", "1a", 0, 0, 0], ["Pd", "1b", 0, 0, 0.5], ["Ga", "2h", 0.5, 0.5, 0.1445], ["Al", "4i", 0, 0.5, 0.3282]]}}, "notes_on_the_results": {"notes": ["The formation energy is relative to hcp Y (ferromagnetic in r²SCAN, unlike the real metal; the moments lower that metal by about 40 meV per Y atom), fcc Pd (ferromagnetic in r²SCAN, unlike the real metal; the moments lower that metal by about 10 meV per Pd atom), α-Ga and fcc Al.", "The relaxed crystal is itself among the listed phases, one built by analogy with a form of LaPdGa₂Al₄.", "No moments survive from a start with parallel spins."]}, "run_times": {"relaxation_and_ground_state": ["The learned potential PET-MAD, first guess at the structure, which DFT may not use (8 atoms): 11 s on 4 vCPUs (AMD EPYC).", "r²SCAN single point, 4 runs (8 atoms): from 7 s (216 k-points, light settings) to 12 s (576 k-points) on 4 vCPUs (AMD EPYC), summing to 39 s.", "r²SCAN relaxation (8 atoms, 294 k-points, 6 steps): 21 s on 4 vCPUs (AMD EPYC).", "r²SCAN single point with band energies (8 atoms, 294 k-points, bands at 160 k-points): 22 s on 4 vCPUs (AMD EPYC).", "Together these used 6.2 vCPU-minutes."]}}